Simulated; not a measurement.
{"formula": "La4ScAg", "space_group": "P4/mmm", "property": "optical response and colour of a metal", "method": {"name": "r²SCAN", "program": "dft", "known_error": "In our tests on 21 metals, its reflectance near 633 nm missed the measured one by 4 percentage points in the median, but by 19 to 28 in copper, TiN and AuAl₂, and in an earlier test by 38 in VN."}, "notes": ["The spectrum is that of independent particles, without local fields or spin–orbit coupling. The free electrons' damping isn't calculated, but taken as 0.1 eV. The transitions between bands are smeared by 0.1 eV, and their lifetimes, which would smooth peaks and dips, are left out.", "A reflectance is a flat surface's at normal incidence, and the colour is that of its mirror reflection in daylight. They and ε are means over polarisations. The film is free-standing and has that mean ε, and the sunlight is AM1.5G. The sphere is far smaller than the wavelength, and a value for a range is a mean over photon energy.", "These are the figures of the magnetic order that is given, and can change much with that order. The plasma energy and colour can be far off if the moments are false. r²SCAN misplaces the f levels of La, so the transitions from or to them are unreliable.", "The lowest plasmon is taken as the first energy at which ε₁ rises through zero with an ε₂ under 2, or under 5 if that zero is sharp. The strongest peak of energy loss can lie far higher. Over 8 eV ε₁ often grazes zero, so the plasmon can be many eV wide, and another zero could have counted. Its energy hasn't been tested against measurement.", "The remaining notes are on the crystal's structure and ground state.", "r²SCAN can give a metal moments that are too large, or that the real one lacks, and can choose the wrong order."], "values": {"unscreened_plasma_energy_of_free_electrons_eV": 3.24, "least_unscreened_plasma_energy_over_polarisations_eV": 2.12, "polarisation_of_plasmon_and_onset": "across c", "lowest_plasmon_eV": 10.62, "interband_onset_eV": null, "reflectance_percent": {"450 nm": 61, "550 nm": 64, "633 nm": 64, "650 nm": 64}, "permittivity_at_633_nm": {"ε1": -9.3, "ε2": 21}, "interband_ε2": {"0.5 eV": 58, "0.75 eV": 39, "1 eV": 41, "1.25 eV": 39, "1.5 eV": 34, "2 eV": 20, "3 eV": 8.7, "5 eV": 4.1}, "plasmonic_quality_−ε1/ε2_at_633_nm": 0.44, "colour_CIELAB": {"L*": 84, "a*": 0, "b*": 2, "C*": 2}, "sunlight_absorbed_by_an_opaque_piece_percent": 36, "daylight_through_a_10_nm_film_percent": 24, "width_of_hyperbolic_range_eV": 0.0, "absorption_of_a_small_sphere_in_water_um2_per_um3": {"400 to 700 nm": 19, "700 to 1350 nm": 4.1}, "mean_interband_ε2_from_800_to_2500_nm": 41}, "structure": {"cell": {"a": 3.758, "c": 13.872}, "sites": [["La", "2g", 0, 0, 0.3602], ["La", "2h", 0.5, 0.5, 0.1692], ["Sc", "1a", 0, 0, 0], ["Ag", "1d", 0.5, 0.5, 0.5]], "relaxed_in": "r²SCAN", "starting_structure": "a calculated one from the Alexandria database"}, "ground_state": {"method": "r²SCAN", "program": "dft", "energy_above_hull_meV_per_atom": 39, "magnetic_order": "ferrimagnetic"}, "notes_on_the_results": {"notes": ["The free electrons' plasma energy is 3.24 eV (3.7 across c and 2.1 along c). The plasmon is given for light polarised across c, where the crystal conducts best. That polarisation's ε₁ first rises through zero at 0.80 eV, but with an ε₂ of 37 that is too damped to count as a plasmon. The lowest zero that is sharp, or has little loss, is the plasmon at 10.62 eV.", "Up to 8 eV, the mean ε₂ of the transitions between bands has a local peak of 2.9 at 6.8 eV. For light polarised across c, the ε₂ of the transitions between bands is already over 1 at 0.3 eV, the lowest energy that is looked at, so no onset is given. A clear window, in which it stays under 1 just above the plasmon, is looked for only where the plasmon lies under 5 eV.", "At 633 nm, depending on the polarisation, it reflects 63% across c and 66% along c, a contrast of 2 points by the unrounded values.", "The absorption of a small sphere of it in water has no strong, clear peak between 0.5 and 5 eV, but rises to 120 μm² per μm³ by 5 eV. The sphere's plasmon needs ε₁ near −3.5 and a small ε₂.", "From 0.3 eV, the lowest energy that is looked at, to 0.79 eV, ε₁ is negative for one polarisation and positive for another, and that is the widest of several such stretches. But to count as hyperbolic it has to be larger in size than ε₂ in both, and no such range is 0.05 eV wide. Within that stretch it comes nearest at 0.40 eV, where ε is −48 + 78i across c and 21 + 82i along c."]}, "run_times": {"this_property": ["r²SCAN single point with independent-particle optics (6 atoms, 484 k-points, 242-point k-mesh for the optics, 146 bands, k·p interpolation between the k-points, spin-polarised): 3.2 min on 4 vCPUs (AMD EPYC)."]}}